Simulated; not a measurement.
{"formula": "Sc6Co2Ru", "space_group": "Immm", "property": "Bader charges", "method": {"name": "r²SCAN, with Bader's analysis of the density", "program": "our DFT code", "known_error": "In our tests on over 100 crystals, our DFT code's and VASP's mean charges of an element differed by 0.01 e in the median, and by about 0.3 e at most, in perchlorates, where our DFT code's match a calculation with all the electrons."}, "notes": ["Sites are numbered by element in the order of the structure's list, and are given only where an element's atoms differ by 0.05 e or more.", "A Bader charge is not an oxidation state: in a salt it's usually smaller, and in an alloy it also counts how the atoms share the space.", "Our own script averages the atoms' charges, and gives any maximum of the density on a bond between two like atoms of a non-metal or metalloid to those atoms.", "Electrons between the atoms, as in an electride, count as an atom's unless the density has a maximum there.", "The remaining notes are on the crystal's structure and ground state.", "r²SCAN puts the magnetic metals Cr, Fe and Co too low in energy beside many of their compounds, so one that has been made can seem unstable, most of all where that element is among its competing phases.", "r²SCAN can give a metal moments that are too large, or that the real one lacks, and can choose the wrong order."], "caution": "The crystal's structure or ground state is in some doubt; see the notes after the results.", "structure": {"cell": {"a": 8.7, "b": 8.828, "c": 8.796}, "sites": [["Sc", "8l", 0, 0.1948, 0.1712], ["Sc", "8m", 0.3101, 0, 0.2647], ["Sc", "8n", 0.3231, 0.2552, 0], ["Co", "4e", 0.1542, 0, 0], ["Co", "4i", 0, 0, 0.3798], ["Ru", "2b", 0, 0.5, 0.5], ["Ru", "2d", 0.5, 0, 0.5]], "relaxed_in": "r²SCAN", "starting_structure": "a calculated one from the Alexandria database"}, "values": {"mean_charges_e": {"Sc": 1.17, "Co": -2.01, "Ru": -3.01}, "charges_of_unlike_sites_e": {"Sc1": 1.23, "Sc2": 1.07, "Sc3": 1.22, "Co1": -1.98, "Co2": -2.04, "Ru1": -2.87, "Ru2": -3.15}, "mean_basin_volumes_Å3": {"Sc": 14.1, "Co": 24.3, "Ru": 35.9}}, "ground_state": {"method": "r²SCAN", "program": "our DFT code", "energy_above_hull_meV_per_atom": 56, "magnetic_order": "ferrimagnetic", "kind_of_order_is_decided_in_this_method": false}, "notes_on_the_results": {"notes": ["The remaining notes are on the crystal's structure and ground state.", "The magnetic order is undecided, since the lowest states are too close to rank with confidence."]}, "run_times": {"this_property": ["Our DFT code, r²SCAN single point with Bader charges (18 atoms, 256 k-points, spin-polarised): 1.9 min on 16 vCPUs (AMD EPYC)."]}}